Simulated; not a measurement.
{"material": "amorphous Ta₀.₆Pr₀.₄O₂.₁ on 4H-SiC", "family": "amorphous insulators on GaN and silicon carbide", "design": {"channel": "4H-SiC", "host": "Ta", "guest": "Pr", "share": 0.4, "nitrogen": 0}, "what": "one periodic stack of amorphous Ta₀.₆Pr₀.₄O₂.₁ and 4H-SiC(0001), with two interfaces", "formula": "Pr12Ta18C120H24O75Si120", "method": "Quenched from the melt with the learned potential PET-MAD, and partly relaxed in r²SCAN (our DFT code) with the channel's inner planes held. The barriers use this stack's line-up, HSE06 edges for the channel, and dielectric-dependent PBE0 edges for the vibrating glass. The channel is two mirrored halves, whose backs are capped with hydrogen and face each other across a gap.", "check_against_measurements": {"summary": "Barriers for holes were compared with 18 photoemission values from three groups, mostly of simple oxides on GaN. A change of insulator within one group's values was 0.63 eV off, against 1.03 eV for predicting no change, but among the metal oxides alone it was hardly better than predicting no change. Barriers for electrons failed the same check (1.6 eV off, no better than no change), and oxynitrides, the interface's own dipole and the other properties are unchecked.", "properties": {"barrier for holes": {"bar": "missed, with an error in a change of 0.63 eV, where 0.5 was allowed and predicting no change gives 1.03", "least_change_taken_as_resolved": "0.65 eV"}}, "failed": {"barrier for electrons": "an error in a change of 1.63 eV, against a bar of 0.50 and 1.60 for predicting no change"}}, "caveats": ["The learned potential treated Pr as La. DFT has Pr with its 4f shell in the core, so the edges leave out any 4f levels.", "The hybrid's gaps of these glasses can miss those of real films by about 2 eV either way. Silica's is 9.9 eV against a measured 8.9 (Afanas'ev and Stesmans, 2000), and MgO's barriers on GaN are 2.3 eV for holes and 0.1 for electrons, against a measured 1.2 and 2.8 (Supardan and colleagues, 2019)."], "caution": "Some of these results are doubtful; see the notes after them.", "quench_ps": 13.8, "barriers_ev": {"electrons": 0.299, "holes": 2.426}, "r2scan_gap_at_one_k_point_ev": 2.032, "largest_force_left_ev_angstrom": 0.375, "structure_from_learned_potential": {"lattice_angstrom": [[9.228, 5.328, 0.0], [-9.228, 5.328, 0.0], [0.0, 0.0, 45.801]], "sites_fractional": [["Si", 0.9987, 0.4986, 0.599], ["Si", 0.1664, 0.8397, 0.5989], ["Si", 0.9999, 0.004, 0.5971], ["Si", 0.1664, 0.3375, 0.5963], ["Si", 0.3345, 0.6707, 0.5979], ["Si", 0.3285, 0.1703, 0.5998], ["Si", 0.4967, 0.5025, 0.5989], ["Si", 0.6679, 0.8324, 0.5981], ["Si", 0.4982, 0.0038, 0.5989], ["Si", 0.6679, 0.3364, 0.5983], ["Si", 0.8395, 0.6728, 0.5987], ["Si", 0.8319, 0.1671, 0.5967], ["C", 0.1654, 0.6692, 0.5861], ["C", 0.3325, 0.0049, 0.5851], ["C", 0.1656, 0.1703, 0.584], ["C", 0.3335, 0.5037, 0.584], ["C", 0.5009, 0.8368, 0.585], ["C", 0.4994, 0.3355, 0.5862], ["C", 0.6674, 0.6649, 0.5851], ["C", 0.8327, 0.001, 0.5842], ["C", 0.6657, 0.1696, 0.5844], ["C", 0.8344, 0.503, 0.5852], ["C", 0.0007, 0.8378, 0.584], ["C", 0.9991, 0.3346, 0.5838], ["Si", 0.1663, 0.6671, 0.5439], ["Si", 0.333, 0.0009, 0.5438], ["Si", 0.1665, 0.1669, 0.543], ["Si", 0.3337, 0.5008, 0.543], ["Si", 0.5, 0.834, 0.5436], ["Si", 0.4999, 0.3335, 0.5439], ["Si", 0.6666, 0.6659, 0.5436], ["Si", 0.8331, 1.0, 0.5431], ["Si", 0.6661, 0.1671, 0.5432], ["Si", 0.8334, 0.5005, 0.5436], ["Si", 1.0, 0.834, 0.5431], ["Si", 0.9998, 0.3336, 0.5429], ["C", 0.1667, 0.5, 0.5297], ["C", 0.3333, 0.8333, 0.5297], ["C", 0.1667, 1.0, 0.5297], ["C", 0.3333, 0.3333, 0.5297], ["C", 0.5, 0.6667, 0.5297], ["C", 0.5, 0.1667, 0.5297], ["C", 0.6667, 0.5, 0.5297], ["C", 0.8333, 0.8333, 0.5297], ["C", 0.6667, 1.0, 0.5297], ["C", 0.8333, 0.3333, 0.5297], ["C", 0.0, 0.6667, 0.5297], ["C", 0.0, 0.1667, 0.5297], ["Si", 0.1667, 0.5, 0.4884], ["Si", 0.3333, 0.8333, 0.4884], ["Si", 0.1667, 1.0, 0.4884], ["Si", 0.3333, 0.3333, 0.4884], ["Si", 0.5, 0.6667, 0.4884], ["Si", 0.5, 0.1667, 0.4884], ["Si", 0.6667, 0.5, 0.4884], ["Si", 0.8333, 0.8333, 0.4884], ["Si", 0.6667, 1.0, 0.4884], ["Si", 0.8333, 0.3333, 0.4884], ["Si", 0.0, 0.6667, 0.4884], ["Si", 0.0, 0.1667, 0.4884], ["C", 0.1667, 0.6667, 0.4746], ["C", 0.3333, 0.0, 0.4746], ["C", 0.1667, 0.1667, 0.4746], ["C", 0.3333, 0.5, 0.4746], ["C", 0.5, 0.8333, 0.4746], ["C", 0.5, 0.3333, 0.4746], ["C", 0.6667, 0.6667, 0.4746], ["C", 0.8333, 0.0, 0.4746], ["C", 0.6667, 0.1667, 0.4746], ["C", 0.8333, 0.5, 0.4746], ["C", 0.0, 0.8333, 0.4746], ["C", 0.0, 0.3333, 0.4746], ["Si", 0.1667, 0.6667, 0.4334], ["Si", 0.3333, 0.0, 0.4334], ["Si", 0.1667, 0.1667, 0.4334], ["Si", 0.3333, 0.5, 0.4334], ["Si", 0.5, 0.8333, 0.4334], ["Si", 0.5, 0.3333, 0.4334], ["Si", 0.6667, 0.6667, 0.4334], ["Si", 0.8333, 0.0, 0.4334], ["Si", 0.6667, 0.1667, 0.4334], ["Si", 0.8333, 0.5, 0.4334], ["Si", 0.0, 0.8333, 0.4334], ["Si", 0.0, 0.3333, 0.4334], ["C", 1.0, 0.5, 0.4198], ["C", 0.1667, 0.8333, 0.4198], ["C", 0.0, 0.0, 0.4198], ["C", 0.1667, 0.3333, 0.4198], ["C", 0.3333, 0.6667, 0.4198], ["C", 0.3333, 0.1667, 0.4198], ["C", 0.5, 0.5, 0.4198], ["C", 0.6667, 0.8333, 0.4198], ["C", 0.5, 1.0, 0.4198], ["C", 0.6667, 0.3333, 0.4198], ["C", 0.8333, 0.6667, 0.4198], ["C", 0.8333, 0.1667, 0.4198], ["Si", 1.0, 0.5, 0.3784], ["Si", 0.1667, 0.8333, 0.3784], ["Si", 0.0, 0.0, 0.3784], ["Si", 0.1667, 0.3333, 0.3784], ["Si", 0.3333, 0.6667, 0.3784], ["Si", 0.3333, 0.1667, 0.3784], ["Si", 0.5, 0.5, 0.3784], ["Si", 0.6667, 0.8333, 0.3784], ["Si", 0.5, 1.0, 0.3784], ["Si", 0.6667, 0.3333, 0.3784], ["Si", 0.8333, 0.6667, 0.3784], ["Si", 0.8333, 0.1667, 0.3784], ["C", 0.1667, 0.6667, 0.3647], ["C", 0.3333, 0.0, 0.3647], ["C", 0.1667, 0.1667, 0.3647], ["C", 0.3333, 0.5, 0.3647], ["C", 0.5, 0.8333, 0.3647], ["C", 0.5, 0.3333, 0.3647], ["C", 0.6667, 0.6667, 0.3647], ["C", 0.8333, 0.0, 0.3647], ["C", 0.6667, 0.1667, 0.3647], ["C", 0.8333, 0.5, 0.3647], ["C", 0.0, 0.8333, 0.3647], ["C", 0.0, 0.3333, 0.3647], ["H", 0.1667, 0.6667, 0.3413], ["H", 0.3333, 0.0, 0.3413], ["H", 0.1667, 0.1667, 0.3413], ["H", 0.3333, 0.5, 0.3413], ["H", 0.5, 0.8333, 0.3413], ["H", 0.5, 0.3333, 0.3413], ["H", 0.6667, 0.6667, 0.3413], ["H", 0.8333, 0.0, 0.3413], ["H", 0.6667, 0.1667, 0.3413], ["H", 0.8333, 0.5, 0.3413], ["H", 0.0, 0.8333, 0.3413], ["H", 0.0, 0.3333, 0.3413], ["Si", 0.0007, 0.5018, 0.0003], ["Si", 0.1709, 0.8375, 0.9984], ["Si", 0.0012, 0.0065, 0.0001], ["Si", 0.1665, 0.3385, 0.9986], ["Si", 0.3343, 0.6691, 0.9998], ["Si", 0.3357, 0.1691, 0.9986], ["Si", 0.5033, 0.4989, 0.0002], ["Si", 0.6703, 0.8384, 0.0003], ["Si", 0.4994, 0.0018, 1.0], ["Si", 0.6687, 0.3354, 0.0009], ["Si", 0.8356, 0.6704, 0.9997], ["Si", 0.8328, 0.1683, 0.0018], ["C", 0.1674, 0.6696, 0.0131], ["C", 0.3336, 0.0026, 0.0135], ["C", 0.1698, 0.1721, 0.0125], ["C", 0.3356, 0.5017, 0.013], ["C", 0.5019, 0.8358, 0.0134], ["C", 0.5007, 0.3333, 0.014], ["C", 0.6676, 0.6691, 0.0132], ["C", 0.8345, 0.002, 0.0148], ["C", 0.6658, 0.1678, 0.0141], ["C", 0.8352, 0.5031, 0.0137], ["C", 0.0035, 0.8382, 0.0126], ["C", 0.0011, 0.336, 0.014], ["Si", 0.1667, 0.6675, 0.0546], ["Si", 0.333, 0.0004, 0.0547], ["Si", 0.1675, 0.1679, 0.0544], ["Si", 0.3336, 0.5, 0.0546], ["Si", 0.5003, 0.8337, 0.0548], ["Si", 0.4996, 0.3329, 0.0551], ["Si", 0.6666, 0.6671, 0.0548], ["Si", 0.8335, 0.9999, 0.0554], ["Si", 0.6661, 0.1666, 0.0552], ["Si", 0.8338, 0.5006, 0.055], ["Si", 0.001, 0.8343, 0.0544], ["Si", 0.0006, 0.3339, 0.0551], ["C", 0.1667, 0.5, 0.0686], ["C", 0.3333, 0.8333, 0.0686], ["C", 0.1667, 1.0, 0.0686], ["C", 0.3333, 0.3333, 0.0686], ["C", 0.5, 0.6667, 0.0686], ["C", 0.5, 0.1667, 0.0686], ["C", 0.6667, 0.5, 0.0686], ["C", 0.8333, 0.8333, 0.0686], ["C", 0.6667, 1.0, 0.0686], ["C", 0.8333, 0.3333, 0.0686], ["C", 0.0, 0.6667, 0.0686], ["C", 0.0, 0.1667, 0.0686], ["Si", 0.1667, 0.5, 0.1099], ["Si", 0.3333, 0.8333, 0.1099], ["Si", 0.1667, 1.0, 0.1099], ["Si", 0.3333, 0.3333, 0.1099], ["Si", 0.5, 0.6667, 0.1099], ["Si", 0.5, 0.1667, 0.1099], ["Si", 0.6667, 0.5, 0.1099], ["Si", 0.8333, 0.8333, 0.1099], ["Si", 0.6667, 1.0, 0.1099], ["Si", 0.8333, 0.3333, 0.1099], ["Si", 0.0, 0.6667, 0.1099], ["Si", 0.0, 0.1667, 0.1099], ["C", 0.1667, 0.6667, 0.1237], ["C", 0.3333, 0.0, 0.1237], ["C", 0.1667, 0.1667, 0.1237], ["C", 0.3333, 0.5, 0.1237], ["C", 0.5, 0.8333, 0.1237], ["C", 0.5, 0.3333, 0.1237], ["C", 0.6667, 0.6667, 0.1237], ["C", 0.8333, 0.0, 0.1237], ["C", 0.6667, 0.1667, 0.1237], ["C", 0.8333, 0.5, 0.1237], ["C", 0.0, 0.8333, 0.1237], ["C", 0.0, 0.3333, 0.1237], ["Si", 0.1667, 0.6667, 0.1649], ["Si", 0.3333, 0.0, 0.1649], ["Si", 0.1667, 0.1667, 0.1649], ["Si", 0.3333, 0.5, 0.1649], ["Si", 0.5, 0.8333, 0.1649], ["Si", 0.5, 0.3333, 0.1649], ["Si", 0.6667, 0.6667, 0.1649], ["Si", 0.8333, 0.0, 0.1649], ["Si", 0.6667, 0.1667, 0.1649], ["Si", 0.8333, 0.5, 0.1649], ["Si", 0.0, 0.8333, 0.1649], ["Si", 0.0, 0.3333, 0.1649], ["C", 1.0, 0.5, 0.1785], ["C", 0.1667, 0.8333, 0.1785], ["C", 0.0, 0.0, 0.1785], ["C", 0.1667, 0.3333, 0.1785], ["C", 0.3333, 0.6667, 0.1785], ["C", 0.3333, 0.1667, 0.1785], ["C", 0.5, 0.5, 0.1785], ["C", 0.6667, 0.8333, 0.1785], ["C", 0.5, 1.0, 0.1785], ["C", 0.6667, 0.3333, 0.1785], ["C", 0.8333, 0.6667, 0.1785], ["C", 0.8333, 0.1667, 0.1785], ["Si", 1.0, 0.5, 0.2199], ["Si", 0.1667, 0.8333, 0.2199], ["Si", 0.0, 0.0, 0.2199], ["Si", 0.1667, 0.3333, 0.2199], ["Si", 0.3333, 0.6667, 0.2199], ["Si", 0.3333, 0.1667, 0.2199], ["Si", 0.5, 0.5, 0.2199], ["Si", 0.6667, 0.8333, 0.2199], ["Si", 0.5, 1.0, 0.2199], ["Si", 0.6667, 0.3333, 0.2199], ["Si", 0.8333, 0.6667, 0.2199], ["Si", 0.8333, 0.1667, 0.2199], ["C", 0.1667, 0.6667, 0.2337], ["C", 0.3333, 0.0, 0.2337], ["C", 0.1667, 0.1667, 0.2337], ["C", 0.3333, 0.5, 0.2337], ["C", 0.5, 0.8333, 0.2337], ["C", 0.5, 0.3333, 0.2337], ["C", 0.6667, 0.6667, 0.2337], ["C", 0.8333, 0.0, 0.2337], ["C", 0.6667, 0.1667, 0.2337], ["C", 0.8333, 0.5, 0.2337], ["C", 0.0, 0.8333, 0.2337], ["C", 0.0, 0.3333, 0.2337], ["H", 0.1667, 0.6667, 0.257], ["H", 0.3333, 0.0, 0.257], ["H", 0.1667, 0.1667, 0.257], ["H", 0.3333, 0.5, 0.257], ["H", 0.5, 0.8333, 0.257], ["H", 0.5, 0.3333, 0.257], ["H", 0.6667, 0.6667, 0.257], ["H", 0.8333, 0.0, 0.257], ["H", 0.6667, 0.1667, 0.257], ["H", 0.8333, 0.5, 0.257], ["H", 0.0, 0.8333, 0.257], ["H", 0.0, 0.3333, 0.257], ["O", 0.6694, 0.0456, 0.7691], ["Ta", 0.8574, 0.4809, 0.7318], ["Ta", 0.5527, 0.3594, 0.9352], ["O", 0.1869, 0.9614, 0.9128], ["Pr", 0.4363, 0.4004, 0.7353], ["Pr", 0.4315, 0.1312, 0.6746], ["O", 0.141, 0.9121, 0.7551], ["Pr", 0.8729, 0.1091, 0.73], ["O", 0.1838, 0.8467, 0.9622], ["O", 0.1812, 0.5895, 0.81], ["O", 0.3639, 0.8846, 0.6907], ["Ta", 0.0156, 0.8502, 0.6634], ["O", 0.4045, 0.3799, 0.9127], ["O", 0.9642, 0.2232, 0.9196], ["O", 0.5204, 0.0477, 0.8609], ["O", 0.0084, 0.0145, 0.6336], ["O", 0.6314, 0.7443, 0.7592], ["O", 0.7893, 0.4251, 0.7753], ["O", 0.8656, 0.6899, 0.6346], ["O", 0.6809, 0.34, 0.6357], ["Ta", 0.3856, 0.0353, 0.8325], ["O", 0.5131, 0.4893, 0.9641], ["O", 0.8518, 0.8252, 0.6823], ["O", 0.2155, 0.5766, 0.6881], ["O", 0.6836, 0.8525, 0.9637], ["O", 0.216, 0.0157, 0.8068], ["O", 0.1495, 0.0418, 0.6815], ["O", 0.8578, 0.6849, 0.8001], ["O", 0.5054, 0.0992, 0.7998], ["Pr", 0.9601, 0.7328, 0.9245], ["O", 0.4848, 0.1705, 0.9174], ["O", 0.1563, 0.8525, 0.634], ["Pr", 0.4734, 0.6485, 0.9324], ["O", 0.6737, 0.9883, 0.9134], ["O", 0.8381, 0.6741, 0.9645], ["O", 0.9789, 0.4684, 0.6342], ["O", 0.4975, 0.1605, 0.7366], ["O", 0.4866, 0.7193, 0.8789], ["Ta", 0.5826, 0.9246, 0.8776], ["O", 0.6437, 0.9294, 0.7184], ["Ta", 0.1197, 0.1842, 0.6621], ["O", 0.1705, 0.3438, 0.6328], ["O", 0.7163, 0.9555, 0.8503], ["O", 0.3396, 0.6623, 0.6339], ["O", 0.1372, 0.2068, 0.8043], ["O", 0.4971, 0.0102, 0.6342], ["O", 0.1589, 0.3494, 0.9627], ["O", 0.6654, 0.4167, 0.837], ["O", 0.4843, 0.9959, 0.9644], ["O", 0.3758, 0.854, 0.9073], ["Pr", 0.1026, 0.7449, 0.7913], ["O", 0.3119, 0.1809, 0.635], ["O", 0.3356, 0.4919, 0.7701], ["Ta", 0.8306, 0.0181, 0.9391], ["O", 0.992, 0.022, 0.9645], ["O", 0.2595, 0.8382, 0.839], ["Ta", 0.2175, 0.7259, 0.7089], ["O", 0.794, 0.2754, 0.737], ["Ta", 0.3534, 0.5849, 0.8043], ["Pr", 0.599, 0.9124, 0.6678], ["O", 0.5186, 0.3576, 0.6914], ["Pr", 0.6821, 0.5735, 0.6731], ["O", 0.2649, 0.3465, 0.6835], ["Pr", 0.4803, 0.4371, 0.8642], ["Ta", 0.1312, 0.0679, 0.7707], ["O", 0.0019, 0.497, 0.9643], ["O", 0.335, 0.6686, 0.9645], ["Ta", 0.3386, 0.5279, 0.6623], ["O", 0.478, 0.7888, 0.7982], ["O", 0.3426, 0.1718, 0.9625], ["Pr", 0.2201, 0.6241, 0.8699], ["O", 0.1449, 0.2219, 0.8715], ["O", 0.6858, 0.4995, 0.9107], ["O", 0.8683, 0.451, 0.6902], ["O", 0.9317, 0.998, 0.7685], ["O", 0.9677, 0.1855, 0.6812], ["O", 0.5321, 0.3453, 0.7781], ["O", 0.4779, 0.504, 0.635], ["Ta", 0.6828, 0.5009, 0.8021], ["O", 0.4951, 0.6367, 0.6858], ["Ta", 0.6207, 0.2111, 0.7664], ["Ta", 0.1393, 0.119, 0.8389], ["O", 0.1981, 0.201, 0.7411], ["Ta", 0.3534, 0.9786, 0.933], ["Ta", 0.543, 0.8488, 0.7547], ["O", 0.3234, 0.5002, 0.8427], ["Ta", 0.0596, 0.4202, 0.9321], ["O", 0.6791, 0.1631, 0.6805], ["O", 0.051, 0.6166, 0.7408], ["O", 0.6659, 0.3392, 0.9653], ["O", 0.9724, 0.9436, 0.8389], ["O", 0.3471, 0.1739, 0.8508], ["O", 0.8274, 0.1702, 0.6325], ["Pr", 0.7644, 0.8548, 0.809], ["O", 0.6762, 0.8241, 0.6328], ["O", 0.7337, 0.5512, 0.7277], ["O", 0.0207, 0.537, 0.9055], ["O", 0.826, 0.1581, 0.9666], ["Pr", 0.1729, 0.1727, 0.9212], ["O", 0.067, 0.7511, 0.6905], ["O", 0.8971, 0.9251, 0.9142], ["Ta", 0.8205, 0.3132, 0.6581], ["O", 0.5693, 0.5882, 0.8135], ["O", 0.2356, 0.4979, 0.9116], ["O", 0.3417, 0.7615, 0.743]]}, "structure_after_r2scan": {"lattice_angstrom": [[9.228, 5.328, 0.0], [-9.228, 5.328, 0.0], [0.0, 0.0, 45.801]], "sites_fractional": [["Si", 0.9955, 0.4964, 0.5991], ["Si", 0.1643, 0.837, 0.5991], ["Si", 0.9984, 0.0018, 0.5973], ["Si", 0.1646, 0.3365, 0.5967], ["Si", 0.3326, 0.6691, 0.5983], ["Si", 0.3273, 0.169, 0.5994], ["Si", 0.4946, 0.5014, 0.5995], ["Si", 0.6665, 0.8323, 0.599], ["Si", 0.4951, 0.0021, 0.5986], ["Si", 0.6654, 0.3349, 0.5982], ["Si", 0.8365, 0.671, 0.599], ["Si", 0.8321, 0.1659, 0.5966], ["C", 0.1637, 0.6673, 0.5863], ["C", 0.3298, 0.0029, 0.585], ["C", 0.164, 0.1693, 0.5842], ["C", 0.3316, 0.5024, 0.5843], ["C", 0.4993, 0.8355, 0.5852], ["C", 0.4978, 0.3347, 0.5862], ["C", 0.6656, 0.6649, 0.5856], ["C", 0.8314, 0.9994, 0.5844], ["C", 0.6647, 0.1681, 0.5847], ["C", 0.832, 0.5019, 0.5853], ["C", 0.9989, 0.8357, 0.5843], ["C", 0.9983, 0.3339, 0.5838], ["Si", 0.166, 0.6667, 0.5441], ["Si", 0.3324, 0.0005, 0.5437], ["Si", 0.1662, 0.1668, 0.5432], ["Si", 0.3333, 0.5006, 0.5432], ["Si", 0.4999, 0.8336, 0.5438], ["Si", 0.4998, 0.3336, 0.544], ["Si", 0.6664, 0.6659, 0.5439], ["Si", 0.8329, 0.9995, 0.5432], ["Si", 0.666, 0.1668, 0.5434], ["Si", 0.833, 0.5004, 0.5437], ["Si", 0.9997, 0.8336, 0.5433], ["Si", 0.9998, 0.3335, 0.543], ["C", 0.1667, 0.5, 0.5297], ["C", 0.3333, 0.8333, 0.5297], ["C", 0.1667, 1.0, 0.5297], ["C", 0.3333, 0.3333, 0.5297], ["C", 0.5, 0.6667, 0.5297], ["C", 0.5, 0.1667, 0.5297], ["C", 0.6667, 0.5, 0.5297], ["C", 0.8333, 0.8333, 0.5297], ["C", 0.6667, 1.0, 0.5297], ["C", 0.8333, 0.3333, 0.5297], ["C", 0.0, 0.6667, 0.5297], ["C", 0.0, 0.1667, 0.5297], ["Si", 0.1667, 0.5, 0.4884], ["Si", 0.3333, 0.8333, 0.4884], ["Si", 0.1667, 1.0, 0.4884], ["Si", 0.3333, 0.3333, 0.4884], ["Si", 0.5, 0.6667, 0.4884], ["Si", 0.5, 0.1667, 0.4884], ["Si", 0.6667, 0.5, 0.4884], ["Si", 0.8333, 0.8333, 0.4884], ["Si", 0.6667, 1.0, 0.4884], ["Si", 0.8333, 0.3333, 0.4884], ["Si", 0.0, 0.6667, 0.4884], ["Si", 0.0, 0.1667, 0.4884], ["C", 0.1667, 0.6667, 0.4746], ["C", 0.3333, 0.0, 0.4746], ["C", 0.1667, 0.1667, 0.4746], ["C", 0.3333, 0.5, 0.4746], ["C", 0.5, 0.8333, 0.4746], ["C", 0.5, 0.3333, 0.4746], ["C", 0.6667, 0.6667, 0.4746], ["C", 0.8333, 0.0, 0.4746], ["C", 0.6667, 0.1667, 0.4746], ["C", 0.8333, 0.5, 0.4746], ["C", 0.0, 0.8333, 0.4746], ["C", 0.0, 0.3333, 0.4746], ["Si", 0.1667, 0.6667, 0.4334], ["Si", 0.3333, 0.0, 0.4334], ["Si", 0.1667, 0.1667, 0.4334], ["Si", 0.3333, 0.5, 0.4334], ["Si", 0.5, 0.8333, 0.4334], ["Si", 0.5, 0.3333, 0.4334], ["Si", 0.6667, 0.6667, 0.4334], ["Si", 0.8333, 0.0, 0.4334], ["Si", 0.6667, 0.1667, 0.4334], ["Si", 0.8333, 0.5, 0.4334], ["Si", 0.0, 0.8333, 0.4334], ["Si", 0.0, 0.3333, 0.4334], ["C", 1.0, 0.5, 0.4198], ["C", 0.1667, 0.8333, 0.4198], ["C", 0.0, 0.0, 0.4198], ["C", 0.1667, 0.3333, 0.4198], ["C", 0.3333, 0.6667, 0.4198], ["C", 0.3333, 0.1667, 0.4198], ["C", 0.5, 0.5, 0.4198], ["C", 0.6667, 0.8333, 0.4198], ["C", 0.5, 1.0, 0.4198], ["C", 0.6667, 0.3333, 0.4198], ["C", 0.8333, 0.6667, 0.4198], ["C", 0.8333, 0.1667, 0.4198], ["Si", 1.0, 0.5, 0.3784], ["Si", 0.1667, 0.8333, 0.3784], ["Si", 0.0, 0.0, 0.3784], ["Si", 0.1667, 0.3333, 0.3784], ["Si", 0.3333, 0.6667, 0.3784], ["Si", 0.3333, 0.1667, 0.3784], ["Si", 0.5, 0.5, 0.3784], ["Si", 0.6667, 0.8333, 0.3784], ["Si", 0.5, 1.0, 0.3784], ["Si", 0.6667, 0.3333, 0.3784], ["Si", 0.8333, 0.6667, 0.3784], ["Si", 0.8333, 0.1667, 0.3784], ["C", 0.1667, 0.6667, 0.3647], ["C", 0.3333, 0.0, 0.3647], ["C", 0.1667, 0.1667, 0.3647], ["C", 0.3333, 0.5, 0.3647], ["C", 0.5, 0.8333, 0.3647], ["C", 0.5, 0.3333, 0.3647], ["C", 0.6667, 0.6667, 0.3647], ["C", 0.8333, 0.0, 0.3647], ["C", 0.6667, 0.1667, 0.3647], ["C", 0.8333, 0.5, 0.3647], ["C", 0.0, 0.8333, 0.3647], ["C", 0.0, 0.3333, 0.3647], ["H", 0.1667, 0.6667, 0.3413], ["H", 0.3333, 0.0, 0.3413], ["H", 0.1667, 0.1667, 0.3413], ["H", 0.3333, 0.5, 0.3413], ["H", 0.5, 0.8333, 0.3413], ["H", 0.5, 0.3333, 0.3413], ["H", 0.6667, 0.6667, 0.3413], ["H", 0.8333, 0.0, 0.3413], ["H", 0.6667, 0.1667, 0.3413], ["H", 0.8333, 0.5, 0.3413], ["H", 0.0, 0.8333, 0.3413], ["H", 0.0, 0.3333, 0.3413], ["Si", 1.0, 0.4989, 0.0001], ["Si", 0.1705, 0.8351, 0.9985], ["Si", 0.0003, 0.0037, 0.0003], ["Si", 0.1644, 0.3341, 0.9989], ["Si", 0.3334, 0.6664, 0.9996], ["Si", 0.3353, 0.1675, 0.9987], ["Si", 0.5023, 0.4972, 0.0002], ["Si", 0.6683, 0.8341, 0.0004], ["Si", 0.4992, 0.9999, 0.0002], ["Si", 0.6688, 0.3334, 0.0013], ["Si", 0.8353, 0.6679, 0.9994], ["Si", 0.8315, 0.1641, 0.0008], ["C", 0.1667, 0.6671, 0.013], ["C", 0.3334, 0.001, 0.0134], ["C", 0.1691, 0.1693, 0.0126], ["C", 0.3343, 0.4988, 0.0128], ["C", 0.5009, 0.8336, 0.0133], ["C", 0.5005, 0.3318, 0.0139], ["C", 0.6671, 0.6664, 0.0132], ["C", 0.8331, 0.9991, 0.0146], ["C", 0.6663, 0.1658, 0.0139], ["C", 0.8352, 0.5011, 0.0137], ["C", 0.003, 0.836, 0.0125], ["C", 0.999, 0.3325, 0.0137], ["Si", 0.1665, 0.6669, 0.0545], ["Si", 0.3329, 0.0002, 0.0546], ["Si", 0.1674, 0.1673, 0.0544], ["Si", 0.3333, 0.4994, 0.0545], ["Si", 0.5002, 0.8333, 0.0547], ["Si", 0.4995, 0.3326, 0.055], ["Si", 0.6666, 0.6666, 0.0547], ["Si", 0.8331, 0.9995, 0.0553], ["Si", 0.6664, 0.1663, 0.055], ["Si", 0.8339, 0.5004, 0.0549], ["Si", 0.0008, 0.8339, 0.0543], ["Si", 0.9999, 0.3331, 0.0549], ["C", 0.1667, 0.5, 0.0686], ["C", 0.3333, 0.8333, 0.0686], ["C", 0.1667, 1.0, 0.0686], ["C", 0.3333, 0.3333, 0.0686], ["C", 0.5, 0.6667, 0.0686], ["C", 0.5, 0.1667, 0.0686], ["C", 0.6667, 0.5, 0.0686], ["C", 0.8333, 0.8333, 0.0686], ["C", 0.6667, 1.0, 0.0686], ["C", 0.8333, 0.3333, 0.0686], ["C", 0.0, 0.6667, 0.0686], ["C", 0.0, 0.1667, 0.0686], ["Si", 0.1667, 0.5, 0.1099], ["Si", 0.3333, 0.8333, 0.1099], ["Si", 0.1667, 1.0, 0.1099], ["Si", 0.3333, 0.3333, 0.1099], ["Si", 0.5, 0.6667, 0.1099], ["Si", 0.5, 0.1667, 0.1099], ["Si", 0.6667, 0.5, 0.1099], ["Si", 0.8333, 0.8333, 0.1099], ["Si", 0.6667, 1.0, 0.1099], ["Si", 0.8333, 0.3333, 0.1099], ["Si", 0.0, 0.6667, 0.1099], ["Si", 0.0, 0.1667, 0.1099], ["C", 0.1667, 0.6667, 0.1237], ["C", 0.3333, 0.0, 0.1237], ["C", 0.1667, 0.1667, 0.1237], ["C", 0.3333, 0.5, 0.1237], ["C", 0.5, 0.8333, 0.1237], ["C", 0.5, 0.3333, 0.1237], ["C", 0.6667, 0.6667, 0.1237], ["C", 0.8333, 0.0, 0.1237], ["C", 0.6667, 0.1667, 0.1237], ["C", 0.8333, 0.5, 0.1237], ["C", 0.0, 0.8333, 0.1237], ["C", 0.0, 0.3333, 0.1237], ["Si", 0.1667, 0.6667, 0.1649], ["Si", 0.3333, 0.0, 0.1649], ["Si", 0.1667, 0.1667, 0.1649], ["Si", 0.3333, 0.5, 0.1649], ["Si", 0.5, 0.8333, 0.1649], ["Si", 0.5, 0.3333, 0.1649], ["Si", 0.6667, 0.6667, 0.1649], ["Si", 0.8333, 0.0, 0.1649], ["Si", 0.6667, 0.1667, 0.1649], ["Si", 0.8333, 0.5, 0.1649], ["Si", 0.0, 0.8333, 0.1649], ["Si", 0.0, 0.3333, 0.1649], ["C", 1.0, 0.5, 0.1785], ["C", 0.1667, 0.8333, 0.1785], ["C", 0.0, 0.0, 0.1785], ["C", 0.1667, 0.3333, 0.1785], ["C", 0.3333, 0.6667, 0.1785], ["C", 0.3333, 0.1667, 0.1785], ["C", 0.5, 0.5, 0.1785], ["C", 0.6667, 0.8333, 0.1785], ["C", 0.5, 1.0, 0.1785], ["C", 0.6667, 0.3333, 0.1785], ["C", 0.8333, 0.6667, 0.1785], ["C", 0.8333, 0.1667, 0.1785], ["Si", 1.0, 0.5, 0.2199], ["Si", 0.1667, 0.8333, 0.2199], ["Si", 0.0, 0.0, 0.2199], ["Si", 0.1667, 0.3333, 0.2199], ["Si", 0.3333, 0.6667, 0.2199], ["Si", 0.3333, 0.1667, 0.2199], ["Si", 0.5, 0.5, 0.2199], ["Si", 0.6667, 0.8333, 0.2199], ["Si", 0.5, 1.0, 0.2199], ["Si", 0.6667, 0.3333, 0.2199], ["Si", 0.8333, 0.6667, 0.2199], ["Si", 0.8333, 0.1667, 0.2199], ["C", 0.1667, 0.6667, 0.2337], ["C", 0.3333, 0.0, 0.2337], ["C", 0.1667, 0.1667, 0.2337], ["C", 0.3333, 0.5, 0.2337], ["C", 0.5, 0.8333, 0.2337], ["C", 0.5, 0.3333, 0.2337], ["C", 0.6667, 0.6667, 0.2337], ["C", 0.8333, 0.0, 0.2337], ["C", 0.6667, 0.1667, 0.2337], ["C", 0.8333, 0.5, 0.2337], ["C", 0.0, 0.8333, 0.2337], ["C", 0.0, 0.3333, 0.2337], ["H", 0.1667, 0.6667, 0.257], ["H", 0.3333, 0.0, 0.257], ["H", 0.1667, 0.1667, 0.257], ["H", 0.3333, 0.5, 0.257], ["H", 0.5, 0.8333, 0.257], ["H", 0.5, 0.3333, 0.257], ["H", 0.6667, 0.6667, 0.257], ["H", 0.8333, 0.0, 0.257], ["H", 0.6667, 0.1667, 0.257], ["H", 0.8333, 0.5, 0.257], ["H", 0.0, 0.8333, 0.257], ["H", 0.0, 0.3333, 0.257], ["O", 0.6852, 0.9957, 0.7701], ["Ta", 0.8649, 0.4289, 0.7326], ["Ta", 0.5502, 0.3546, 0.9364], ["O", 0.1906, 0.9603, 0.9132], ["Pr", 0.4734, 0.3635, 0.7406], ["Pr", 0.4315, 0.1314, 0.6731], ["O", 0.1627, 0.8606, 0.7495], ["Pr", 0.8615, 0.0343, 0.7255], ["O", 0.1837, 0.843, 0.9621], ["O", 0.1977, 0.5357, 0.8114], ["O", 0.3533, 0.8932, 0.6945], ["Ta", 0.0123, 0.8393, 0.6642], ["O", 0.4012, 0.368, 0.912], ["O", 0.9544, 0.1971, 0.9182], ["O", 0.5347, 0.0282, 0.8578], ["O", 0.0072, 0.009, 0.6337], ["O", 0.6366, 0.7079, 0.7539], ["O", 0.8062, 0.3676, 0.7788], ["O", 0.8572, 0.6856, 0.6354], ["O", 0.6731, 0.3345, 0.6356], ["Ta", 0.3849, 0.983, 0.8305], ["O", 0.5106, 0.4868, 0.9638], ["O", 0.8532, 0.8249, 0.685], ["O", 0.2213, 0.5918, 0.6903], ["O", 0.6783, 0.8411, 0.9637], ["O", 0.2102, 0.9499, 0.8046], ["O", 0.1534, 0.031, 0.6808], ["O", 0.8872, 0.6444, 0.7999], ["O", 0.4962, 0.029, 0.7967], ["Pr", 0.9774, 0.7267, 0.9261], ["O", 0.489, 0.1706, 0.9164], ["O", 0.1513, 0.8447, 0.6345], ["Pr", 0.4635, 0.637, 0.9316], ["O", 0.6678, 0.9337, 0.9103], ["O", 0.8386, 0.6687, 0.9643], ["O", 0.9709, 0.4646, 0.6342], ["O", 0.5277, 0.1488, 0.7375], ["O", 0.4473, 0.6819, 0.8795], ["Ta", 0.5678, 0.8836, 0.8752], ["O", 0.6201, 0.897, 0.7168], ["Ta", 0.1257, 0.1773, 0.6617], ["O", 0.1671, 0.3424, 0.6335], ["O", 0.6872, 0.8786, 0.8477], ["O", 0.3372, 0.6626, 0.6346], ["O", 0.1478, 0.1548, 0.801], ["O", 0.486, 0.0058, 0.6338], ["O", 0.1505, 0.3353, 0.9629], ["O", 0.7022, 0.3924, 0.8409], ["O", 0.4871, 0.9971, 0.9646], ["O", 0.388, 0.8593, 0.9081], ["Pr", 0.1254, 0.6948, 0.7895], ["O", 0.3106, 0.178, 0.6348], ["O", 0.3477, 0.4427, 0.7707], ["Ta", 0.8271, 0.9984, 0.9385], ["O", 0.992, 0.0192, 0.9645], ["O", 0.2724, 0.7871, 0.8395], ["Ta", 0.2116, 0.7369, 0.7139], ["O", 0.8101, 0.2259, 0.7381], ["Ta", 0.3743, 0.536, 0.8049], ["Pr", 0.5603, 0.8896, 0.6672], ["O", 0.5325, 0.3569, 0.6922], ["Pr", 0.6658, 0.5777, 0.6715], ["O", 0.2686, 0.3424, 0.6832], ["Pr", 0.4967, 0.3753, 0.8662], ["Ta", 0.1449, 0.0141, 0.7682], ["O", 0.0007, 0.4923, 0.9638], ["O", 0.3331, 0.6642, 0.9644], ["Ta", 0.3202, 0.5235, 0.6643], ["O", 0.4916, 0.7382, 0.7973], ["O", 0.3442, 0.1728, 0.9622], ["Pr", 0.2047, 0.5499, 0.8663], ["O", 0.1398, 0.1863, 0.8686], ["O", 0.6794, 0.4829, 0.9094], ["O", 0.8819, 0.4218, 0.6914], ["O", 0.947, 0.9473, 0.764], ["O", 0.9738, 0.1643, 0.6827], ["O", 0.5524, 0.2949, 0.7843], ["O", 0.4768, 0.5021, 0.6354], ["Ta", 0.7138, 0.4605, 0.8044], ["O", 0.489, 0.6359, 0.6845], ["Ta", 0.6388, 0.1666, 0.768], ["Ta", 0.1401, 0.0781, 0.8377], ["O", 0.2392, 0.1561, 0.7417], ["Ta", 0.359, 0.9782, 0.9328], ["Ta", 0.5423, 0.8096, 0.7542], ["O", 0.3527, 0.4523, 0.8429], ["Ta", 0.0419, 0.3954, 0.9326], ["O", 0.6678, 0.1469, 0.6784], ["O", 0.0519, 0.5726, 0.7426], ["O", 0.666, 0.3351, 0.9655], ["O", 0.9697, 0.9062, 0.8376], ["O", 0.3436, 0.124, 0.8482], ["O", 0.8346, 0.1688, 0.6326], ["Pr", 0.7702, 0.8085, 0.8055], ["O", 0.6725, 0.8264, 0.634], ["O", 0.7392, 0.4974, 0.735], ["O", 0.0118, 0.51, 0.9042], ["O", 0.8259, 0.1505, 0.9653], ["Pr", 0.1687, 0.1663, 0.9221], ["O", 0.0523, 0.7327, 0.6914], ["O", 0.9034, 0.9073, 0.9161], ["Ta", 0.8117, 0.302, 0.6571], ["O", 0.5957, 0.5495, 0.8106], ["O", 0.2198, 0.4636, 0.9132], ["O", 0.3383, 0.7375, 0.746]]}, "definitions": "The barrier for holes is the channel's valence edge less the insulator's, and that for electrons is the insulator's conduction edge less the channel's. By our own rule, the glass's valence edge passes over one filled level for every 20 anions, which in oxides usually puts it 0.2 to 0.7 eV under the highest, and with nitrogen can put it further. Its conduction edge passes over up to as many empty levels that are spread over fewer than ten atoms.", "notes_on_the_results": {"known_limit": "Against 12 measured cases on GaN and SiC, ten of this method's conduction edges were within about 0.8 eV, as often high as low. MgO's was about 3 eV too low, and that of an oxide of Al and Ti 1.5 eV too high. So a change in the barrier for electrons between insulators was no better than predicting none. Where our DFT code holds a lanthanide's 4f shell in the core, it uses pslibrary's PAW files with an added f projector. That projector was set by agreement with VASP, so a repeat in VASP isn't wholly independent. "}, "run_times": ["r²SCAN and HSE06 on the channel's crystal in our DFT code (8 atoms): 8 s on 16 vCPUs (Intel Xeon).", "melt, quench and vibrations of the glass with PET-MAD, 6 runs (93 atoms): 1,239 to 1,942 s each on 4 vCPUs (AMD EPYC).", "r²SCAN relaxation of the glass in our DFT code, 6 runs (93 atoms): 182 to 461 s each on 16 vCPUs (AMD EPYC).", "levels of the glass in our DFT code, once with HSE06 and twice with dielectric-dependent PBE0, 6 runs (93 atoms): 188 to 237 s each on 16 vCPUs (AMD EPYC).", "melt and quench of the insulator on the channel with PET-MAD, 10 runs (273 atoms): 677 to 1,231 s each on 16 vCPUs (AMD EPYC, Intel Xeon).", "r²SCAN relaxation of the stack in our DFT code, 10 runs (369 atoms): 244 to 785 s each on 16 vCPUs (AMD EPYC, Intel Xeon)."]}